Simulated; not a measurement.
{"formula": "YPbH", "space_group": "P-6m2", "property": "electric field gradients and quadrupole couplings", "method": {"name": "r²SCAN", "program": "dft", "known_error": "In our tests on 74 crystals, 83 quadrupole couplings of various elements lay typically 10% from the measured ones, and within 25% four times in five, though small ones can be far off."}, "notes": ["The gradients are for atoms at rest. Vzz is the tensor's principal value of largest size. A coupling is the size of eQVzz/h, for the isotope's tabulated quadrupole moment Q (Stone, IAEA, INDC(NDS)-0833, 2021).", "Spin–orbit coupling is left out, which can move the gradients at and beside Pb. In our tests it moved some heavy elements' by next to nothing, and Bi's in Bi₂Se₃ by over half.", "We haven't compared a gradient at Pb with measurement, so the known error doesn't cover it.", "Our tests had no ²H."], "caution": "Some of these results are doubtful; see the notes after them.", "values": {"sites": {"Y": {"Vzz_1e21_V_per_m2": 7.03, "asymmetry": 0.0}, "Pb": {"Vzz_1e21_V_per_m2": -78.1, "asymmetry": 0.0}, "H": {"Vzz_1e21_V_per_m2": -0.66, "asymmetry": 0.0, "Vzz_axis": "along c", "isotope": "2H", "quadrupole_coupling_size_MHz": 0.046, "highest_NQR_line_MHz": 0.034}}}, "structure": {"cell": {"a": 3.683, "c": 5.152}, "sites": [["Y", "1a", 0, 0, 0], ["Pb", "1d", "1/3", "2/3", 0.5], ["H", "1e", "2/3", "1/3", 0]], "relaxed_in": "r²SCAN", "starting_structure": "a calculated one from the Alexandria database"}, "ground_state": {"method": "r²SCAN", "program": "dft", "energy_above_hull_meV_per_atom": 0, "magnetic_order": "none"}, "notes_on_the_results": {"notes": ["At Y and Pb, a coarser mesh of k-points may change the gradient by up to a quarter, or by 0.04 × 10²¹ V/m² where it is small."]}, "run_times": {"this_property": ["r²SCAN single point with electric field gradients (3 atoms, 19,800 k-points): 8 s on 16 vCPUs (Intel Xeon).", "r²SCAN single point with electric field gradients (3 atoms, 7,744 k-points): 9 s on 4 vCPUs (AMD EPYC).", "Together these used 2.7 vCPU-minutes."]}}